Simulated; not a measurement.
{"step": "CHCHNH* → CHCHN* + H*", "face": "NiAl(110)", "about": "Part of a network of reactions for the thermal atomic layer deposition of NiAl on itself. The slab was cut from the crystal at rev-vdW-DF2's lattice (a = 2.881 Å), and is 6.2 Å thick, with its lowest 50% of atoms held and Al and Ni outermost. In rev-vdW-DF2 it had the lowest surface energy of 8 endings of 5 low-index faces that aren't polar, each in its smallest cell, at chemical potentials midway between those of the film's equilibria with its two neighbouring solids. In rev-vdW-DF2's tests of this slab with Cl, CO and an adatom, a finer k-mesh than the energies' moved an energy of adsorption by up to 0.02 eV (1.2%), a wider cell (where the site was the same) by 0.01 eV (1.1%), and more held layers by 0.04 eV (2.9%), where the percentages are of those energies' mean size.", "method": "Plane-wave PAW DFT in our DFT code. rev-vdW-DF2 made the structures and vibrations, from starts that learned potentials proposed, and r²SCAN+rVV10, optB88-vdW and RPBE are single points on those structures. optB88-vdW is close kin to rev-vdW-DF2, so their agreement shows little, and RPBE has no dispersion, so it binds large fragments too weakly. A star marks what is adsorbed. Each fragment is alone in its cell on a clean face, where a film that grows is crowded and rough. Energies are electronic, with no zero-point energy unless they say so. The slab is Al32Ni32, with its lowest 32 atoms held, in a cell of 0.94 nm² by 22.5 Å, with a dipole correction. Its k-mesh is 2×2 shifted for structures and 3×3 for energies, which are extrapolated from a Gaussian smearing of 0.2 eV. Each energy had a search for lower electronic states. rev-vdW-DF2's also tested for a magnet, and the other methods have spin only where it found one. Wavenumbers are with the slab held still, so by the reduced mass the stretch of a bond to one of its atoms is too low, by up to about half where that atom is much the lighter. Reactants and products are each at their lowest found, and apart, from runs that aren't among those timed here. Atoms count as bonded within 1.22 times the sum of their covalent radii plus 0.1 Å, and hollows of different stacking aren't told apart.", "search": "The learned potential PET-MAD began 18 scans and 40 guesses with the bonds half made, and refined the lowest, which it also tried at 24 other places. Another learned potential climbed from 32 copies of the lowest tops. DFT tried 2 of the lowest paths, and a lower one may exist. Moves between sites and conformers are taken to be faster than the step. One calculator jumped between all these structures, which is the likely cause of any warning on its trajectory's energy.", "known_errors": ["Against 15 barriers of small molecules on Ru, Rh, Ir and NiAl, derived from measurements (three are those of functionals that match molecular beams, one of them RPBE), the mean absolute error was 0.41 eV (46% of the mean size) in rev-vdW-DF2, 0.50 (55%) in r²SCAN+rVV10, 0.35 (39%) in optB88-vdW and 0.16 (18%) in RPBE. On average rev-vdW-DF2 put the 7 from the gas 0.56 eV (77%) too low, the 5 splittings on the surface 0.29 eV (31%) too low and the 3 recombinations 0.28 eV (22%) too high. In rev-vdW-DF2, 29 differences between them of over 0.2 eV (0.87 on average) were 58% off, and 86% had the right sign. So rev-vdW-DF2 missed our pass mark (0.2 eV and 25%, with differences under 50% off and 85% right in sign). RPBE met it. Trends between faces are barely tested. No measured case had a halogen, a precursor or a large ligand, or was on Mo or a silicide.", "A random 162 steps were searched again on PET-MAD alone, about three times as hard and from another seed. In rev-vdW-DF2 its top was over 0.1 eV lower (about 14% of a typical barrier) in 24, and that much higher in 11. Only 10 of the lower ones were converged saddles that lead to the products, and those were at most 0.5 eV lower.", "As a test of the program alone, VASP made r²SCAN+rVV10 single points on the same structures for 1099 steps of smaller fragments without spin. Its barriers differed from our DFT code's by a mean 0.004 eV (0.6% of their mean size), and by at most 0.03."], "outcome": "The top is a saddle that was converged on DFT's forces, with a negative curvature along its mode. DFT relaxations from its two sides gave the structures before and after it. Those could stop at 0.05 eV/Å, so either may be a shelf and no true minimum.", "top_above_the_reactants_eV": {"rev-vdW-DF2": 1.32, "r²SCAN+rVV10": 1.29, "optB88-vdW": 1.4, "RPBE": 1.6, "range": "0.31 eV, 22% of their mean size (0.11 eV without RPBE)"}, "reaction_energy_eV": {"rev-vdW-DF2": 0.2, "r²SCAN+rVV10": 0.04, "optB88-vdW": 0.29, "RPBE": 0.45, "range": "0.41 eV, 167% of their mean size (0.25 eV without RPBE)", "signs": "agree"}, "rates": {"about": "By transition-state theory, at kT/h over the highest in free energy of the top and the two sides, with no tunnelling, diffusion or count of equivalent paths. Where two fragments meet, a constant is per site, and is to be multiplied by both coverages. The adsorbate's atoms vibrate harmonically on a rigid slab, with imaginary modes and those under 50 cm⁻¹ raised to that, which understates the entropy of what is loosely bound.", "°C": [200, 300, 400], "forward": {"rev-vdW-DF2_zero_point_change_to_the_top_eV": -0.19, "rev-vdW-DF2_prefactor_over_the_top_at_300_°C_per_s": "4.8e+12", "log10_rate_constant_per_s": {"rev-vdW-DF2": [0.6, 2.7, 4.3], "r²SCAN+rVV10": [0.9, 3.0, 4.5], "optB88-vdW": [-0.2, 2.1, 3.7], "RPBE": [-2.4, 0.3, 2.2], "range": [3.3, 2.7, 2.3], "range_without_RPBE": [1.1, 0.9, 0.8]}}, "backward": {"rev-vdW-DF2_zero_point_change_to_the_top_eV": -0.02, "rev-vdW-DF2_prefactor_over_the_top_at_300_°C_per_s": "1.6e+13", "log10_rate_constant_per_s": {"rev-vdW-DF2": [1.3, 3.5, 5.0], "r²SCAN+rVV10": [0.0, 2.4, 4.0], "optB88-vdW": [1.5, 3.6, 5.1], "RPBE": [1.1, 3.3, 4.8], "range": [1.5, 1.2, 1.1], "range_without_RPBE": [1.5, 1.2, 1.1]}}}, "in_rev-vdW-DF2": {"apart": {"CHCHNH*": "C to 1 Al and 1 Ni; N to 1 Al", "CHCHN*": "C to 1 Al and 2 Ni; C to 1 Ni; N to 2 Al and 1 Ni", "H*": "H to 1 Al and 2 Ni"}, "along_the_path": {"before": {"eV_against_the_top_on_the_structures_mesh": -1.26, "parting_N5–H6_Å": 1.03, "bonded": "C to 1 Al and 1 Ni; C to 1 Ni; N to 1 Al and 1 Ni"}, "top": {"eV_against_the_top_on_the_structures_mesh": 0.0, "parting_N5–H6_Å": 1.51, "bonded": "C to 1 Al and 1 Ni; C to 1 Ni; N to 1 Al and 2 Ni; H to 1 Ni"}, "after": {"eV_against_the_top_on_the_structures_mesh": -1.02, "parting_N5–H6_Å": 3.02, "bonded": "C to 1 Al and 1 Ni; C to 1 Ni; N to 1 Al and 2 Ni; H to 1 Al and 2 Ni"}}, "at_the_top": {"bonds_to_the_slab_Å": {"C1–Al(s)": [1.99], "C1–Ni(s)": [2.15], "C3–Ni(s)": [2.06], "N5–Al(s)": [1.86], "N5–Ni(s)": [2.01, 2.28], "H6–Ni(s)": [1.52]}, "own_bonds_Å": {"C1–H2": 1.1, "C1–C3": 1.4, "C3–H4": 1.1, "C3–N5": 1.38}, "bader_charge_e": -1.67, "bader_charges_e": {"C1": -0.79, "H2": 0.03, "C3": 0.33, "H4": 0.06, "N5": -1.36, "H6": 0.06}, "work_function_eV": {"clean": 4.89, "with_it": 4.47}, "d_band_centre_of_the_bonded_atoms_when_clean_eV": -1.53, "largest_move_of_a_slab_atom_Å": 0.25, "wavenumbers_cm-1": "1087i 179 247 310 318 348 435 515 722 812 882 1020 1187 1234 1347 1761 2989 3006", "structure_Å": "C1 0.00 0.00 1.62; H2 -0.82 -0.25 2.31; C3 1.24 -0.62 1.87; H4 1.39 -1.36 2.67; N5 2.34 -0.26 1.14; H6 2.77 1.16 1.39; Al(s) -0.16 1.32 0.13; Ni(s) 0.64 -1.26 0.01; Al(s) 3.46 -1.28 0.04; Ni(s) 2.51 1.33 -0.09"}}, "run_times": ["a search for a fragment's poses with the learned potential PET-MAD (70 atoms): 456 s on 16 vCPUs (AMD EPYC).", "a search for a step's saddles with the learned potential PET-MAD (70 atoms): 997 s on 16 vCPUs (AMD EPYC).", "rev-vdW-DF2 search for a saddle and its ends in our DFT code, with the learned potential PET-MAD choosing the steps (70 atoms): 655 s on 16 vCPUs (AMD EPYC).", "rev-vdW-DF2 relaxation of a slab in our DFT code (64 atoms): 23 s on 16 vCPUs (AMD EPYC).", "rev-vdW-DF2 single point on a slab in our DFT code, with a search for lower electronic states, 3 runs (64 to 70 atoms): 11 to 240 s each on 16 vCPUs (AMD EPYC).", "r²SCAN+rVV10 single point on a slab in our DFT code, with a search for lower electronic states, 2 runs (64 to 70 atoms): 71 to 113 s each on 16 vCPUs (AMD EPYC).", "optB88-vdW single point on a slab in our DFT code, with a search for lower electronic states, 2 runs (64 to 70 atoms): 18 to 45 s each on 16 vCPUs (AMD EPYC).", "RPBE single point on a slab in our DFT code, with a search for lower electronic states, 2 runs (64 to 70 atoms): 17 to 37 s each on 16 vCPUs (AMD EPYC).", "searches for saddles and their ends with a learned potential, and not DFT (70 atoms): 14 s on one shared H100.", "rev-vdW-DF2 force constants of an adsorbate by finite differences in our DFT code (70 atoms): 347 s on 16 vCPUs (AMD EPYC)."]}